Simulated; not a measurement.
{"formula": "Cs2TlP", "space_group": "Imm2", "property": "effective masses", "method": {"name": "r²SCAN+rVV10 without spin–orbit coupling or phonons, as the bare bands' conductivity masses, averaged over each edge's carriers at 300 K", "program": "The DFT code and BoltzTraP2 26.3.1", "known_error": "In our tests against HSE06 with spin–orbit coupling, r²SCAN's mean masses were 8% off for the electrons of 12 semiconductors and 13% off for the holes of nine, which were mostly too light."}, "notes": ["A carrier's mass is the harmonic mean over directions.", "The distance to the next band is the least at one k-point, among the states within 0.1 eV of the edge.", "Spin–orbit coupling on its heavy atoms can change the masses markedly.", "Coordinates of k are in the reciprocal axes of the conventional cell.", "The remaining notes are on the crystal's structure and ground state.", "Without spin–orbit coupling, a narrow gap in r²SCAN+rVV10 of a compound of Sb, Te, Hg or Tl can be too wide as well as too narrow."], "values": {"electron_mass_mₑ": 0.84, "electron_masses_by_direction_mₑ": {"along a": 0.55, "along c": 0.8, "along b": 2.0}, "electron_density_of_states_mass_mₑ": 1.4, "effective_density_of_conduction_states_at_300_K_per_cm3": 4.3e+19, "conduction_bottom_at": "zone-boundary point k = (0.5, 0.5, 0)", "distance_to_the_next_conduction_band_eV": 0.96, "hole_mass_mₑ": 1.6, "hole_masses_by_direction_mₑ": {"along c": 0.68, "along a": 2.4, "along b": 48}, "hole_density_of_states_mass_mₑ": 4.1, "effective_density_of_valence_states_at_300_K_per_cm3": 2.1e+20, "valence_top_at": "zone-boundary point k = (0, 0.5, 0.5)", "distance_to_the_next_valence_band_eV": 0.34}, "structure": {"cell": {"a": 4.261, "b": 10.61, "c": 7.428}, "sites": [["Cs", "4d", 0, 0.1834, 0], ["Tl", "2a", 0, 0, 0.4996], ["P", "2b", 0, 0.5, 0.7716]], "relaxed_in": "r²SCAN+rVV10", "starting_structure": "a calculated one from the Alexandria database"}, "ground_state": {"method": "r²SCAN+rVV10", "program": "dft", "energy_above_hull_meV_per_atom": 60, "magnetic_order": "none"}, "run_times": {"this_property": ["r²SCAN+rVV10 single point with band energies (4 atoms, 135 k-points, bands at 60 k-points): 14 s on 4 vCPUs (Intel Xeon).", "r²SCAN+rVV10 single point with band energies, 4 runs (4 atoms, 135 k-points): from 10 s (bands at 320 k-points) to 18 s (bands at 288 k-points) on 16 vCPUs (Intel Xeon), summing to 52 s.", "BoltzTraP2, band interpolation and Boltzmann transport (4 atoms, 3 bands, 567 irreducible k-points): 5 s on 4 vCPUs (AMD EPYC).", "Together these used 15 vCPU-minutes."]}}